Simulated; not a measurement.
{"film": "amorphous Ga–Zn oxide (Ga:Zn = 2:1)", "atoms_in_a_cell": {"Ga": 48, "Zn": 24, "O": 96}, "method": "Plane-wave PAW calculations in our DFT code, on periodic amorphous cells of about 72 metal atoms, which a learned potential quenched and r²SCAN relaxed. The other methods are single points there, and the nuclei are at rest. DD-PBE0 has 1/ε∞ of exact exchange, and HISS is a double range-separated hybrid. DD-RSH-CAM has Thomas and Fermi's range here, counting the d shells, which isn't fitted to ε(q) as the published method's is. In the gaps that share is 0.313 and that range 1.29 Å⁻¹, while for ε∞ DD-PBE0's share is 1.11 over r²SCAN's ε∞ of the cell. The structures are from the one k-point (¼, ¼, ¼), and the levels and masses from a 2×2×2 mesh that includes Γ. Permittivities are by perturbation theory, with the field on a shifted 2×2×2 mesh. The middle of the smooth cutoff is at 540 eV, or 510 in the hybrids and 570 in TASK, and the ageing's trials were at 330.", "film's_making": "The film is modelled by 8 cubic, periodic and stoichiometric cells of 168 atoms, with no surface and no hydrogen of their own. A learned potential cooled each from a melt, at 10 K/ps from 1,900 to 700 K, at no pressure. r²SCAN relaxed the cells to zero pressure, though a cube keeps a shear stress of about 1 GPa, and aged them: it put a vacancy (neutral, and +2) or a proton at each O, or a hydride beside each metal atom, relaxed, undid that and relaxed again, and kept any form that was over 0.04 eV lower with no O–O or metal–metal bond. A wider search can still find lower ones. A sputtered or ALD film isn't made so, and its structure may differ.", "definitions": "The gap is from the highest filled level to the lowest empty one. The former is a localised tail state, so it isn't a Tauc gap. An edge's zero is the electrostatic potential within 0.5 Å of the O nuclei, less the free atom's, as a mean. It depends on the PAW datasets, so only changes between films in one method mean anything. Those aren't band offsets, since the zero moves with O's neighbours, as a core level does. The mass is the mean of three at the conduction band's minimum, with no carriers. The ions' part is harmonic and at fixed strain, and one soft mode can raise it greatly, so a film's is its cells' median. A metal atom is bonded to each O within 2.65 Å for In, 2.4 for Ga and 2.5 for Zn. The number of atoms that a state is spread over is the inverse of the sum of their shares' squares. Bragg strength is the mean of the three largest |⟨exp(ik·r)⟩|², and crystal-like atoms are counted by Steinhardt's q₆, each for the more ordered of the cations and the anions. A cell that passed 0.35 or 25% was dropped.", "known_errors": "In one cell of InGaZnO₄, Γ alone gave gaps within 0.05 eV (1.1%) of this mesh's in r²SCAN, TASK, HSE06, PBE0, DD-RSH-CAM and G₀W₀, and finer meshes raised r²SCAN's ε∞ by 0.4%. G₀W₀'s gap there, at Γ, was 21% wider from HSE06 than from r²SCAN. Before any ageing, eight cells of InGaZnO₄ that were three times as large had mean gaps at Γ 11 ± 4% narrower in r²SCAN and 7 ± 2% in HSE06 than eight of this size (with standard errors). So the gap isn't converged in size, probably since a larger cell holds a deeper tail state. In r²SCAN those cells were 1.3 ± 0.8% denser, and their mean bonds 0.1 to 0.2% longer. For ten cells drawn at random across the films, r²SCAN in VASP (at 600 eV, with its own PAW datasets) gave gaps at Γ 1.2 to 2.7% narrower than our DFT code's, and pressures of 0.8 to 1.1 GPa, which our DFT code's stiffnesses turn into 0.8 to 1.2% more volume. With harder datasets, at 750 eV and Γ alone, one of them had −0.6 GPa.", "lab_check": "Against measured films, r²SCAN's densities of InGaZnO₄, In₂O₃ and Ga₂O₃ were 2.3% off and the peaks of six bond lengths 0.9% (root mean squares), within our bars of 5 and 2%. Ten measured gaps, of eight compositions from In:Ga:Zn 1:0:1 to Ga₂O₃, were compared with the nearest of ours. On average HSE06's were 21% too narrow, which misses our bar of 15%, r²SCAN's 56%, TASK's 25% and those of G₀W₀ on r²SCAN 6%, while HISS's were 8% too wide, DD-PBE0's 9% and DD-RSH-CAM's 34%. A measured gap is an extrapolated onset, which leaves out the tail states that set these. HSE06's changes with composition were off by 18% of the measured changes (0.14 eV), within our bar of 50%. With no bar set, for InGaZnO₄ and Ga₂O₃ the root of DD-PBE0's ε∞ was 3 to 5% under the refractive index at 620 to 980 nm, and that ε∞ with the ions' part was 1 and 10% over the static permittivity. The masses and edges weren't checked.", "cell": 3, "structure_in_r²SCAN": {"cube's_side_Å": 12.6909, "positions_Å": ["Ga 10.680 5.790 12.550", "Ga 5.930 4.372 9.381", "Ga 0.560 7.930 5.057", "Ga 11.120 9.232 2.674", "Ga 5.190 8.931 6.734", "Ga 12.644 2.709 4.677", "Ga 9.186 7.996 6.768", "Ga 12.329 4.183 1.869", "Ga 7.696 0.677 0.503", "Ga 3.599 8.483 9.351", "Ga 5.034 11.387 9.809", "Ga 6.380 11.631 6.638", "Ga 1.960 5.837 9.029", "Ga 10.417 11.539 0.119", "Ga 4.370 5.989 7.043", "Ga 1.002 5.268 11.994", "Ga 6.801 9.490 11.872", "Ga 4.115 10.260 1.167", "Ga 1.901 4.880 5.958", "Ga 0.931 2.887 7.840", "Ga 10.450 2.006 0.088", "Ga 1.900 10.490 10.254", "Ga 4.511 2.883 3.370", "Ga 8.919 4.095 10.721", "Ga 8.178 10.650 2.120", "Ga 10.310 11.755 4.138", "Ga 6.451 3.731 6.222", "Ga 12.552 0.535 2.424", "Ga 0.073 12.546 8.570", "Ga 7.465 5.525 0.617", "Ga 9.511 11.383 7.492", "Ga 0.213 7.209 1.850", "Ga 7.305 4.031 3.291", "Ga 10.911 1.239 6.620", "Ga 3.236 5.707 2.028", "Ga 0.936 10.821 4.011", "Ga 2.257 2.728 0.865", "Ga 8.941 8.202 0.666", "Ga 2.389 7.910 12.286", "Ga 2.863 0.134 2.437", "Ga 0.376 0.580 11.606", "Ga 11.933 7.648 8.062", "Ga 7.762 9.466 4.633", "Ga 7.884 1.355 7.987", "Ga 5.545 3.014 0.467", "Ga 6.658 7.573 9.280", "Ga 8.066 12.005 10.413", "Ga 9.461 3.832 5.312", "Zn 2.978 8.387 2.958", "Zn 10.855 10.365 9.795", "Zn 9.745 2.049 2.829", "Zn 5.957 0.041 3.262", "Zn 9.015 6.687 3.554", "Zn 9.421 7.548 10.113", "Zn 4.064 10.862 4.636", "Zn 11.810 5.750 4.511", "Zn 10.970 2.112 9.492", "Zn 11.763 10.363 6.359", "Zn 5.914 8.133 1.931", "Zn 3.244 0.403 12.000", "Zn 1.021 10.422 0.555", "Zn 4.805 1.265 6.074", "Zn 9.062 5.452 7.892", "Zn 11.711 5.038 9.562", "Zn 1.620 0.363 5.648", "Zn 12.013 8.606 11.805", "Zn 4.640 6.011 11.605", "Zn 5.780 1.650 10.444", "Zn 5.201 6.222 4.467", "Zn 3.122 0.508 8.565", "Zn 2.016 10.199 7.149", "Zn 2.789 2.985 10.403", "O 0.661 6.176 5.614", "O 1.161 4.209 0.821", "O 5.883 6.092 10.063", "O 6.068 3.100 2.289", "O 9.659 8.116 2.345", "O 9.091 11.046 9.300", "O 0.734 6.989 12.606", "O 1.813 6.726 2.653", "O 8.905 1.902 1.083", "O 3.716 9.835 6.220", "O 6.520 11.074 10.910", "O 12.669 1.125 7.221", "O 3.149 0.678 6.677", "O 6.687 9.861 6.105", "O 1.185 3.168 5.926", "O 11.325 2.719 1.585", "O 7.989 12.370 7.055", "O 10.213 7.544 12.126", "O 11.599 0.447 0.210", "O 8.514 2.847 4.029", "O 3.612 11.998 0.941", "O 1.520 11.829 11.735", "O 2.607 9.145 1.004", "O 0.010 4.181 3.626", "O 5.250 11.687 8.044", "O 6.632 4.932 4.742", "O 12.024 7.602 3.637", "O 6.478 2.042 7.066", "O 0.246 6.464 9.037", "O 11.546 5.821 1.517", "O 8.110 7.271 8.169", "O 9.752 9.738 6.682", "O 5.345 8.694 8.597", "O 1.926 1.961 9.048", "O 9.001 4.950 12.392", "O 3.888 2.327 0.170", "O 10.097 10.810 1.794", "O 11.912 4.920 11.527", "O 10.925 2.669 5.460", "O 1.163 9.257 11.471", "O 11.595 10.362 4.121", "O 11.061 8.438 9.535", "O 0.587 11.501 2.223", "O 8.240 9.876 0.309", "O 7.569 3.609 9.651", "O 7.340 0.802 9.661", "O 1.619 1.922 11.867", "O 1.640 9.113 4.188", "O 5.396 7.239 6.130", "O 3.283 3.896 2.449", "O 11.252 10.454 11.658", "O 5.966 4.733 12.639", "O 10.010 5.332 4.493", "O 5.392 9.263 0.326", "O 2.041 4.504 7.789", "O 3.343 6.811 8.304", "O 4.603 6.865 2.768", "O 9.753 5.484 9.740", "O 4.233 0.343 10.296", "O 12.339 8.923 1.307", "O 8.046 5.386 2.349", "O 8.384 4.074 6.754", "O 4.347 1.090 2.980", "O 7.162 12.237 1.873", "O 12.003 3.456 8.569", "O 4.350 9.846 2.963", "O 0.361 1.010 4.233", "O 8.484 7.849 5.068", "O 7.305 7.337 0.602", "O 5.558 12.261 5.080", "O 12.038 0.592 10.101", "O 1.682 11.747 8.829", "O 2.533 11.904 3.985", "O 12.672 8.645 6.678", "O 3.772 10.212 10.398", "O 3.489 7.504 10.884", "O 0.836 11.207 5.899", "O 7.112 9.304 2.912", "O 4.735 3.265 10.202", "O 6.444 1.635 12.325", "O 10.765 0.451 3.034", "O 2.099 4.856 10.609", "O 8.892 12.423 12.062", "O 5.065 2.878 5.083", "O 7.618 8.364 10.640", "O 1.986 9.175 8.781", "O 1.542 1.340 1.876", "O 10.517 6.767 7.170", "O 10.061 2.664 11.119", "O 10.459 12.290 5.923", "O 3.553 5.433 5.473", "O 8.636 11.010 4.016", "O 11.464 11.281 8.161", "O 9.749 1.503 8.034", "O 3.275 6.157 0.271", "O 5.575 4.703 7.580"], "greatest_shear_stress_from_being_held_cubic_GPa": 1.2}, "network_in_r²SCAN": {"percent_of_atoms_by_their_number_of_bonds": {"Ga": {"4": 77, "5": 23}, "Zn": {"3": 4, "4": 67, "5": 21, "6": 8}, "O": {"2": 2, "3": 76, "4": 22}}, "bonds'_quartiles_Å": {"Ga–O": [1.832, 1.859, 1.891], "Zn–O": [1.945, 2.0, 2.094]}, "percent_of_linked_polyhedra_that_share": {"a corner": 91, "an edge": 9, "a face": 0}, "radius_of_a_cell's_widest_void_to_the_nuclei_Å": 2.4, "Bragg_strength": 0.18, "percent_of_crystal-like_atoms": 0, "mean_Bader_charges_e": {"Ga": 1.96, "Zn": 1.34, "O": -1.31}}, "edge_states_in_HSE06": {"highest_filled": {"atoms_that_it_is_spread_over": 3, "percent_on": {"Ga": 1, "Zn": 13, "O": 86}}, "lowest_empty": {"atoms_that_it_is_spread_over": 153, "percent_on": {"Ga": 31, "Zn": 17, "O": 51}}}, "warnings_on_these_values": ["permittivities: soft_polar_mode"], "values": {"gap, in eV": {"r²SCAN": 1.63, "TASK": 2.71, "HSE06": 2.83, "HISS": 3.8, "DD-PBE0": 4.18, "DD-RSH-CAM": 4.96, "G₀W₀ on r²SCAN": 3.5}, "valence edge against a reference at the O atoms, in eV": {"r²SCAN": -9.72, "TASK": -10.17, "HSE06": -10.57, "HISS": -11.59, "DD-PBE0": -11.45, "DD-RSH-CAM": -12.22}, "conduction edge against a reference at the O atoms, in eV": {"r²SCAN": -8.09, "TASK": -7.45, "HSE06": -7.74, "HISS": -7.79, "DD-PBE0": -7.27, "DD-RSH-CAM": -7.27}, "electron's effective mass, in m₀": {"r²SCAN": 0.274, "TASK": 0.328, "HSE06": 0.295}, "optical permittivity ε∞": {"r²SCAN": 3.64, "DD-PBE0": 3.28}, "ions' part of the static permittivity": {"r²SCAN": 8.6}, "density, in g/cm³": {"r²SCAN": 5.24}, "mean Ga–O bond, in Å": {"r²SCAN": 1.877}, "mean Zn–O bond, in Å": {"r²SCAN": 2.033}, "mean number of bonds of Ga": {"r²SCAN": 4.23}, "mean number of bonds of Zn": {"r²SCAN": 4.33}, "mean number of bonds of O": {"r²SCAN": 3.2}}, "ageing_in_r²SCAN": {"trials": 598, "of_which_lowered_the_cell": 6, "lower_forms_taken": 4, "each_cell's_fall_in_energy_eV": [0.82], "like_trials_afterwards_at_random_sites": 24, "falls_of_over_0.04_eV_in_those": []}, "note_on_the_runs": "A run of the ageing, or of its test, holds dozens to hundreds of relaxations, of which only the longest gives the steps and atoms below. A figure in a warning there is one run's.", "run_times": ["anneals by molecular dynamics, and relaxations with a learned potential, and not DFT, 7 runs (168 atoms): 103 to 1,200 s each on one shared H100.", "r²SCAN relaxation of the atoms and the volume, in our DFT code (168 atoms): 40 s on 16 vCPUs (AMD EPYC).", "r²SCAN relaxations that age the cell, in our DFT code, 2 runs (167 atoms): 684 to 1,215 s each on one H200.", "r²SCAN relaxation of the atoms and the volume, in our DFT code (168 atoms): 11 s on one H200.", "permittivities by perturbation theory, in r²SCAN and then DD-PBE0, in our DFT code (168 atoms): 171 s on one H200.", "single points in r²SCAN, TASK, HSE06, HISS, DD-PBE0, DD-RSH-CAM, with the search for lower states, in our DFT code (168 atoms): 196 s on one H200.", "G₀W₀ on r²SCAN, in our DFT code (168 atoms): 40 s on one H200.", "effective masses by perturbation theory, in r²SCAN, TASK and HSE06, in our DFT code (168 atoms): 20 s on one H200.", "r²SCAN relaxations that test the cell's ageing, in our DFT code (167 atoms): 82 s on one H200."]}